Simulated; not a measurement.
{"formula": "BaBe2AsP", "space_group": "I4mm", "property": "spin–orbit splittings at the band edges", "method": {"name": "r²SCAN with spin–orbit coupling", "program": "dft", "known_error": "In our tests on 11 semiconductors with no atom heavier than tellurium, r²SCAN's split-off energies were typically 5% under the measured ones (in Carrier and Wei, arXiv:cond-mat/0403409), while its gaps are usually too narrow, and its spin splittings have had only one test against measurement (Sakano et al., arXiv:1205.3005)."}, "notes": ["The bands, and so the gap, were made self-consistent with spin–orbit coupling, with no atom moved.", "Coordinates of k are in the reciprocal axes of the conventional cell."], "caution": "The crystal's structure or ground state is in some doubt; see the notes after the results.", "values": {"r²SCAN_gap_without_the_coupling_eV": 0.39, "r²SCAN_gap_with_the_coupling_eV": 0.31, "valence_top_at": "Γ", "conduction_bottom_at": "zone-boundary point k = (0, 0, 1)", "valence_split_off_energy_eV": 0.26, "valence_spin_splitting_meV": 0, "valence_spin_splitting_coefficient_α_eV_Å": "under 0.05", "conduction_spin_splitting_meV": 0, "conduction_spin_splitting_coefficient_α_eV_Å": "under 0.05"}, "structure": {"cell": {"a": 3.808, "c": 13.058}, "sites": [["Ba", "2a", 0, 0, 0], ["Be", "4b", 0, 0.5, 0.2433], ["As", "2a", 0, 0, 0.3448], ["P", "2a", 0, 0, 0.6496]], "relaxed_in": "r²SCAN", "starting_structure": "a calculated one from the Open Quantum Materials Database"}, "ground_state": {"method": "r²SCAN", "program": "dft", "energy_above_hull_meV_per_atom": 4, "magnetic_order": "none"}, "notes_on_the_results": {"notes": ["Without the coupling, the valence edge at Γ has three levels within 159 meV. With it, the second pair of levels there lies 78 meV lower than the first, and the third 336 meV lower. That fits one threefold level which the crystal field has split, with a split-off energy of 261 meV, though the levels' orbitals weren't examined.", "Without the coupling, the conduction edge isn't a threefold level that lies clear of the other bands, so it gets no split-off energy.", "Spins at the valence edge: the band's two branches lie within 1 meV of each other. Near Γ they have no splitting that is linear in k, or one with a coefficient under 0.05 eV Å. The fit gives about 0.011, which is too small to be resolved here.", "Spins at the conduction edge: the band's two branches lie within 1 meV of each other. Near the zone-boundary point k = (0, 0, 1) they have no splitting that is linear in k, or one with a coefficient under 0.05 eV Å.", "The remaining notes are on the crystal's structure and ground state.", "In r²SCAN, a gap as narrow as this crystal's is often half the real one, or less."]}, "run_times": {"this_property": ["r²SCAN+SOC single point with band energies (5 atoms, 147 k-points, with a search for the band edges over many further k-points): 17 s on 16 vCPUs (Intel Xeon)."]}}